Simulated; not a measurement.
{"formula": "TiWCr", "space_group": "I4mm", "property": "electric field gradients and quadrupole couplings", "method": {"name": "r²SCAN", "program": "dft", "known_error": "In our tests on 74 crystals, none a known magnet or with a U, 83 quadrupole couplings lay typically 10% from the measured ones, but small ones can be far off, and in four salts with nearly degenerate d orbitals Fe's Mössbauer splittings were mostly 1.6 to 3 times too large."}, "notes": ["The gradients are for atoms at rest. Vzz is the tensor's principal value of largest size. A coupling is the size of eQVzz/h, for the isotope's tabulated quadrupole moment Q (Stone, IAEA, INDC(NDS)-0833, 2021).", "Spin–orbit coupling is left out, which can move the gradients at and beside W. In our tests it moved some heavy elements' by next to nothing, and Bi's in Bi₂Se₃ by over half.", "We haven't compared a gradient at W with measurement, so the known error doesn't cover it.", "The gradients are those of the magnetic state, whose order, uneven filling of the orbitals or slight distortion can give a site a gradient or an asymmetry that the structure's symmetry forbids. Where it makes a site's atoms differ, the largest is given. An NQR line leaves out the hyperfine field of that order, which would split it.", "The remaining notes are on the crystal's structure and ground state.", "r²SCAN puts the magnetic metals Cr, Fe and Co too low in energy beside many of their compounds, so one that has been made can seem unstable, most of all where that element is among its competing phases."], "caution": "Some of these results are doubtful; see the notes after them.", "structure": {"cell": {"a": 3.042, "c": 9.393}, "sites": [["Ti", "2a", 0, 0, 0], ["W", "2a", 0, 0, 0.3141], ["Cr", "2a", 0, 0, 0.6682]], "relaxed_in": "r²SCAN", "starting_structure": "a calculated one from the Alexandria database"}, "values": {"sites": {"Ti": {"Vzz_1e21_V_per_m2": -1.14, "asymmetry": 0.0, "Vzz_axis": "along c (towards a neighbouring W)", "isotope": "49Ti", "quadrupole_coupling_size_MHz": 6.81, "highest_NQR_line_MHz": 1.46}, "W": {"Vzz_1e21_V_per_m2": 8.16, "asymmetry": 0.0}, "Cr": {"Vzz_1e21_V_per_m2": 0.74, "asymmetry": 0.0, "isotope": "53Cr", "quadrupole_coupling_size_MHz": 2.7, "highest_NQR_line_MHz": 1.35}}}, "ground_state": {"method": "r²SCAN", "program": "dft", "energy_above_hull_meV_per_atom": 122, "magnetic_order": "ferromagnetic", "kind_of_order_is_decided_in_this_method": false}, "notes_on_the_results": {"notes": ["At W and Cr, a coarser mesh of k-points may change the gradient by up to a quarter, or by 0.04 × 10²¹ V/m² where it is small.", "The remaining notes are on the crystal's structure and ground state.", "The magnetic order is undecided, since the lowest states are too close to rank with confidence. DFT often gives a metal weak moments that the real one lacks, so this one's may not be real."]}, "run_times": {"this_property": ["r²SCAN single point with electric field gradients, 2 runs (3 atoms, spin-polarised): 74 s (9,600 k-points) and 87 s (24,696 k-points) on 16 vCPUs (Intel Xeon)."]}}